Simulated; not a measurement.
{"formula": "MgFeTeO6", "space_group": "P312", "property": "infrared spectrum", "method": {"name": "r²SCAN+U (U = 2.5 eV on Fe), from the harmonic vibrations at Γ and the Born charges, with those charges from Berry phases, and with the electronic permittivity in HSE06", "program": "dft", "known_error": "In our tests of r²SCAN on 200 measured infrared and Raman lines of 41 crystals, half of the frequencies were within 1.6% and nine in ten within 7%, soft ones worst, but no intensity was compared with a measurement; none of those tests was on a magnet."}, "notes": ["In our tests HSE06's electronic permittivity was 5% below the measured one in MnO, and 7 to 25% below PBEsol+U's in four oxides.", "By symmetry, the optical modes are 3A1, seen in Raman spectra alone; 5A2, seen in infrared spectra alone; and 8E, seen in both Raman and infrared spectra.", "Only a few kinds of bond are examined in naming a mode's motion, so it may also stretch others.", "The magnetic order has less symmetry than the atoms, and the modes are averaged over its domains, so any splitting that it causes is left out.", "The lines are at their harmonic, transverse frequencies. Stability away from Γ wasn't calculated. Intensities are areas, averaged over directions and for a mole of the formula as it's written. A relative one has the largest as 100, and is null where symmetry forbids the line. Brackets give the direction of the field that is absorbed. Only the main shares of the kinetic energy are given.", "The values leave out spin–orbit coupling.", "The remaining notes are on the crystal's structure and ground state.", "In our tests on oxides, the gap in r²SCAN with a U missed measured ones by 0.5 eV on average, and was about as often too wide as too narrow.", "r²SCAN+U can choose the wrong magnetic order, or give one to a crystal that really has none."], "caution": "The crystal's structure or ground state is in some doubt; see the notes after the results.", "values": {"infrared_active_lines": 13, "strongest_line_cm-1": 492, "its_intensity_km_per_mol": 3067, "total_intensity_km_per_mol": 6901, "highest_polar_longitudinal_frequency_cm-1": 725, "lines": [{"frequency_cm-1": 161, "symmetry": "A2 (∥ c)", "relative_intensity": 0, "raman_active": false, "kinetic_energy": "Fe 53%, Te 38%"}, {"frequency_cm-1": 240, "symmetry": "A2 (∥ c)", "relative_intensity": 12, "raman_active": false, "kinetic_energy": "Mg 59%, O 41%"}, {"frequency_cm-1": 247, "symmetry": "E (⊥ c)", "relative_intensity": 3, "raman_active": true, "kinetic_energy": "Mg 86%"}, {"frequency_cm-1": 279, "symmetry": "E (⊥ c)", "relative_intensity": 3, "raman_active": true, "kinetic_energy": "O 95%"}, {"frequency_cm-1": 294, "symmetry": "A2 (∥ c)", "relative_intensity": 3, "raman_active": false, "kinetic_energy": "O 57%, Mg 32%"}, {"frequency_cm-1": 307, "symmetry": "E (⊥ c)", "relative_intensity": 52, "raman_active": true, "kinetic_energy": "O 78%, Te 18%"}, {"frequency_cm-1": 369, "symmetry": "E (⊥ c)", "relative_intensity": 3, "raman_active": true, "kinetic_energy": "Fe 62%, O 20%, Te 18%"}, {"frequency_cm-1": 396, "symmetry": "A1", "relative_intensity": null, "raman_active": true, "kinetic_energy": "O 100%"}, {"frequency_cm-1": 442, "symmetry": "E (⊥ c)", "relative_intensity": 15, "raman_active": true, "kinetic_energy": "O 95%", "motion": "stretches Fe–O"}, {"frequency_cm-1": 492, "symmetry": "E (⊥ c)", "relative_intensity": 100, "raman_active": true, "kinetic_energy": "O 87%", "motion": "stretches Fe–O"}, {"frequency_cm-1": 520, "symmetry": "A2 (∥ c)", "relative_intensity": 9, "raman_active": false, "kinetic_energy": "O 80%, Fe 18%", "motion": "stretches Fe–O"}, {"frequency_cm-1": 591, "symmetry": "A1", "relative_intensity": null, "raman_active": true, "kinetic_energy": "O 100%", "motion": "stretches Fe–O"}, {"frequency_cm-1": 604, "symmetry": "E (⊥ c)", "relative_intensity": 2, "raman_active": true, "kinetic_energy": "O 98%", "motion": "stretches Te–O"}, {"frequency_cm-1": 622, "symmetry": "A2 (∥ c)", "relative_intensity": 13, "raman_active": false, "kinetic_energy": "O 82%", "motion": "stretches Te–O"}, {"frequency_cm-1": 676, "symmetry": "E (⊥ c)", "relative_intensity": 11, "raman_active": true, "kinetic_energy": "O 92%", "motion": "stretches Te–O"}, {"frequency_cm-1": 694, "symmetry": "A1", "relative_intensity": null, "raman_active": true, "kinetic_energy": "O 100%", "motion": "stretches Te–O"}]}, "structure": {"cell": {"a": 5.022, "c": 4.543}, "sites": [["Mg", "1a", 0, 0, 0], ["Fe", "1d", "1/3", "2/3", 0.5], ["Te", "1f", "2/3", "1/3", 0.5], ["O", "6l", -0.0023, 0.3539, 0.7313]], "relaxed_in": "r²SCAN+U (U = 2.5 eV on Fe)", "starting_structure": "a guess, made by putting other elements into a structure that a learned potential had relaxed, and scaling its cell"}, "ground_state": {"method": "r²SCAN+U", "program": "dft", "energy_above_hull_meV_per_atom": 101, "magnetic_order": "antiferromagnetic"}, "notes_on_the_results": {"notes": ["The Born charges, as means over directions and each element's atoms, are 2.56 for Mg, 3.63 for Fe, 5.13 for Te and −1.89 for O. A line's dipole needn't follow from the mean Born charges, since their principal values run from 2.07 to 4.40 for Fe, from 2.46 to 6.47 for Te and from −3.00 to −1.01 for O.", "The remaining notes are on the crystal's structure and ground state.", "In its magnetic order, a distortion strains the crystal by up to 2.6% and shifts atoms by up to 0.07 Å, which is averaged out in the structure that is given."]}, "run_times": {"this_property": ["r²SCAN+U finite-difference Γ-point phonons with their ground state (18 atoms, 180 k-points, spin-polarised): 11 min on 16 vCPUs (Intel Xeon).", "r²SCAN+U single point with Berry-phase polarisation, 28 runs (18 atoms, 288 k-points, spin-polarised): 24 s to 1.8 min each on 16 vCPUs, summing to 31 min.", "HSE06 single point (18 atoms, 45 k-points, spin-polarised): 6.6 min on 16 vCPUs (Intel Xeon).", "HSE06 DFPT permittivity and Born charges with their ground state (18 atoms, 45 k-points, further k-points of its own for the field's response, spin-polarised): 9.1 min on 32 vCPUs (Intel Xeon).", "Together these used 18 vCPU-hours."]}}